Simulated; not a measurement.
{"formula": "In3Sn4Bi", "space_group": "Pmn2_1", "property": "orbital make-up of the electronic states", "method": {"name": "r²SCAN, with Löwdin's projections of the states", "program": "our DFT code", "known_error": "In our tests on 61 crystals, our DFT code and VASP agreed within 0.05 eV on a centre and 1 point on a share nine times in ten, but another choice of orbitals often changes a share by 10 to 60% of itself, and typically moves a centre by 0.1 eV, or by 0.3 for an early metal's d and 0.7 for a metal's p."}, "notes": ["Our DFT code projects the states on free atoms' orbitals, made orthogonal by Löwdin's method, and our own script averages over energy, so counts and shares are approximate.", "A shell's centre is the mean energy of the middle 80% of its filled states, over all its element's atoms, and its marks are the means around their 10% and 90% points. Its count includes its share of the bonds, so a formally empty shell has one too.", "Energies are from the Fermi level, and states are counted down to −17 eV. A shell may have gaps between its marks, so its centre is a mean and needn't be a level. Weight in a distant band can pull a mark far out, and the centre too.", "Densities of states are of both spins, and are converged to about 5%, except beside narrow peaks and in dips. Those at the Fermi level are averaged over about 0.1 eV, so beside a steep edge they take in its tail.", "The rest of the states lies in shells that aren't named, such as most elements' outer s, or in no orbital, as between the atoms.", "These states are calculated without spin–orbit coupling, which would split Bi 6p, In 5p and Sn 5p.", "The remaining notes are on the crystal's structure and ground state.", "r²SCAN puts grey tin, the reference for Sn, about 0.1 eV per atom too far below white tin, the metal (against the real difference in Mehl et al., arXiv:2010.07168). So a metal's formation energy can be about 0.1 eV too high for each Sn atom, as our fit to measured intermetallics also finds, with a wide scatter. That changes its energy above the hull only where elemental Sn is a competing phase."], "caution": "The crystal's structure or ground state is in some doubt; see the notes after the results.", "values": {"filled_shells": {"In 5s": {"electrons_per_atom": 1.3, "centre_eV": -4.82, "lower_mark_eV": -8.3, "upper_mark_eV": -1.3}, "In 5p": {"electrons_per_atom": 1.7, "centre_eV": -3.65, "lower_mark_eV": null, "upper_mark_eV": -0.6}, "Sn 5s": {"electrons_per_atom": 1.5, "centre_eV": -6.91, "lower_mark_eV": -9.6, "upper_mark_eV": -2.5}, "Sn 5p": {"electrons_per_atom": 2.4, "centre_eV": -2.89, "lower_mark_eV": -7.5, "upper_mark_eV": -0.6}, "Bi 6s": {"electrons_per_atom": 1.8, "centre_eV": -10.79, "lower_mark_eV": -11.8, "upper_mark_eV": -4.8}, "Bi 6p": {"electrons_per_atom": 3.1, "centre_eV": -2.81, "lower_mark_eV": -6.9, "upper_mark_eV": -0.6}}, "states_at_the_fermi_level_per_eV_per_atom": 0.46, "mean_states_per_eV_per_atom_in_ranges_from_the_fermi_level": {"−1.5 to 0 eV": 0.52, "−0.3 to 0 eV": 0.45, "0 to 0.3 eV": 0.44, "0 to 1.5 eV": 0.48}, "shares_at_the_fermi_level_percent": {"Sn 5p": 45, "In 5p": 24, "In 5s": 10, "Bi 6p": 10, "Sn 5s": 8, "Bi 6s": 1, "the rest": 2}, "states_at_the_fermi_level_per_eV_per_atom_of_its_element": {"In 5s": 0.13, "In 5p": 0.29, "Sn 5s": 0.071, "Sn 5p": 0.42, "Bi 6s": 0.036, "Bi 6p": 0.35}}, "structure": {"cell": {"a": 8.468, "b": 6.275, "c": 8.612}, "sites": [["In", "2a", 0, -0.2362, 0], ["In", "4b", 0.2271, 0.9797, 0.3028], ["Sn", "2a", 0, -0.0012, 0.5755], ["Sn", "2a", 0, 0.4965, 0.5744], ["Sn", "4b", 0.2344, 0.4908, 0.3087], ["Bi", "2a", 0, 0.2671, 0.0814]], "relaxed_in": "r²SCAN", "starting_structure": "a calculated one from the Alexandria database"}, "ground_state": {"method": "r²SCAN", "program": "our DFT code", "energy_above_hull_meV_per_atom": 108, "magnetic_order": "none"}, "notes_on_the_results": {"notes": ["Part of In 5p lies far down, among the s bands, which pull its lower mark down to −9.4 eV, so that isn't given as a value.", "Within 1.5 eV of the Fermi level the density of states, per eV and atom and averaged over about 0.1 eV, is highest (0.60) at −1.45 eV. Within 1.5 eV of the Fermi level it is lowest (0.37) at +0.90 eV.", "The remaining notes are on the crystal's structure and ground state.", "The crystal's relaxation moved far from the starting structure."]}, "run_times": {"this_property": ["Our DFT code, r²SCAN single point with density of states (16 atoms, 120 k-points, 704-point k-mesh for the density of states): 75 s on 16 vCPUs (AMD EPYC)."]}}